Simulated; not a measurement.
{"formula": "Pt5SnSi", "space_group": "P4/mmm", "property": "electric field gradients and quadrupole couplings", "method": {"name": "r²SCAN", "program": "dft", "known_error": "These runs use's own PAW data, which differ from the ground state's."}, "notes": ["The gradients are for atoms at rest. Vzz is the tensor's principal value of largest size. A site's number counts its element's sites in the structure's order.", "Spin–orbit coupling is left out, which can move the gradients at and beside Pt and Sn. In our tests it moved some heavy elements' by next to nothing, and Bi's in Bi₂Se₃ by over half."], "caution": "Some of these results are doubtful; see the notes after them.", "structure": {"cell": {"a": 3.978, "c": 7.042}, "sites": [["Pt", "1a", 0, 0, 0], ["Pt", "4i", 0, 0.5, 0.2956], ["Sn", "1c", 0.5, 0.5, 0], ["Si", "1b", 0, 0, 0.5]], "relaxed_in": "r²SCAN", "starting_structure": "a calculated one from the Materials Project"}, "values": {"sites": {"Pt1": {"Vzz_1e21_V_per_m2": -12.1, "asymmetry": 0.0, "Vzz_axis": "along c"}, "Pt2": {"Vzz_1e21_V_per_m2": -11.1, "asymmetry": 0.11, "Vzz_axis": "at right angles to c"}, "Sn": {"Vzz_1e21_V_per_m2": 3.15, "asymmetry": 0.0}, "Si": {"Vzz_1e21_V_per_m2": 0.47, "asymmetry": 0.0}}}, "ground_state": {"method": "r²SCAN", "program": "dft", "energy_above_hull_meV_per_atom": 0, "magnetic_order": "none"}, "notes_on_the_results": {"notes": ["By Löwdin's projections in the DFT code, Pt1's d orbitals hold 9.13 electrons, and dxy + dx²−y² − (dxz + dyz)/2 − dz² is 0.00, with z along the axis of Vzz; Pt2's d orbitals hold 9.05 electrons, and dxy + dx²−y² − (dxz + dyz)/2 − dz² is +0.10, with z along the axis of Vzz. These counts move charge from anions to cations, so they compare only between sites with like neighbours, and to about 0.03 electron. A positive imbalance makes Vzz more positive, but uneven p orbitals, which aren't counted, often outweigh it.", "The gradient at Pt1 and Pt2 is what is left of large parts that cancel.", "At Sn and Si, a coarser mesh of k-points may change the gradient by up to a quarter, or by 0.04 × 10²¹ V/m² where it is small.", "We haven't compared a gradient at Pt1 and Pt2 with measurement, so the known error doesn't cover it."]}, "run_times": {"this_property": ["r²SCAN single point with electric field gradients (7 atoms, 3,584 k-points): 1.9 min on 4 vCPUs (Intel Xeon).", "r²SCAN single point with electric field gradients on a coarser k-mesh as a check (7 atoms, 1,690 k-points): 37 s on 4 vCPUs (Intel Xeon).", "r²SCAN single point (7 atoms, 810 k-points): 12 s on 4 vCPUs (AMD EPYC).", "Together these used 11 vCPU-minutes."]}}